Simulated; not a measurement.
{"formula": "Ca2YAgSe4", "space_group": "P2/m", "property": "spin–orbit splittings at the band edges", "method": {"name": "r²SCAN with spin–orbit coupling", "program": "dft", "known_error": "In our tests on 11 semiconductors with no atom heavier than tellurium, r²SCAN's split-off energies were typically 5% under the measured ones (in Carrier and Wei, arXiv:cond-mat/0403409), while its gaps are usually too narrow, and its spin splittings have had only one test against measurement (Sakano et al., arXiv:1205.3005)."}, "notes": ["The bands, and so the gap, were made self-consistent with spin–orbit coupling, with no atom moved.", "The crystal has an inversion, which with time reversal keeps every level twofold, so no band's spins are split.", "Coordinates of k are in the reciprocal axes of the conventional cell.", "The remaining notes are on the crystal's structure and ground state.", "r²SCAN+rVV10 puts Cu's and Ag's filled d levels too high, so such a compound's gap is typically 0.6 to 1.1 eV too narrow, and can close."], "structure": {"cell": {"a": 7.12, "b": 4.143, "c": 7.123, "beta": 109.55}, "sites": [["Ag", "1a", 0, 0, 0], ["Ca", "1e", 0.5, 0.5, 0], ["Ca", "1g", 0.5, 0, 0.5], ["Y", "1f", 0, 0.5, 0.5], ["Se", "2m", 0.2449, 0, 0.7426], ["Se", "2n", 0.243, 0.5, 0.2522]], "relaxed_in": "r²SCAN+rVV10", "starting_structure": "a calculated one from the Alexandria database"}, "values": {"r²SCAN_gap_without_the_coupling_eV": 1.08, "r²SCAN_gap_with_the_coupling_eV": 1.06, "valence_top_at": "zone-boundary point k = (0, 0, 0.5)", "conduction_bottom_at": "Γ", "valence_spin_splitting_meV": 0, "valence_spin_splitting_coefficient_α_eV_Å": 0, "conduction_spin_splitting_meV": 0, "conduction_spin_splitting_coefficient_α_eV_Å": 0}, "ground_state": {"method": "r²SCAN+rVV10", "program": "dft", "energy_above_hull_meV_per_atom": 49, "magnetic_order": "none"}, "notes_on_the_results": {"notes": ["Without the coupling, neither edge is a threefold level that lies clear of the other bands, so no split-off energy is given."]}, "run_times": {"this_property": ["r²SCAN single point, 2 runs (8 atoms): 9 s (54 k-points) and 14 s (210 k-points) on 4 vCPUs.", "r²SCAN single point with band energies, 4 runs (8 atoms, 54 k-points): from 9 s (bands at 11 k-points) to 23 s (bands at 114 k-points) on 4 vCPUs, summing to 57 s.", "r²SCAN+SOC single point with band energies (8 atoms, 54 k-points, with a search for the band edges over many further k-points): 12 s on 16 vCPUs (AMD EPYC).", "Together these used 8.5 vCPU-minutes."]}}